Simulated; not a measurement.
{"formula": "BaBi3", "space_group": "Pm-3m", "property": "vacancy", "of": {"defect": "Bi vacancy", "charge": 0}, "method": {"name": "r²SCAN+rVV10 supercell, relaxed in a fixed cell", "program": "dft", "known_error": "In 25 pure metals the vacancy's energy was 0.3 eV from the measured one on average and up to 1.1 eV off; no alloy or metallic compound was checked, and of magnetic compounds only two oxides, whose O vacancies were 0.3 and 0.9 eV too high."}, "notes": ["The values leave out spin–orbit coupling.", "The remaining notes are on the crystal's structure and ground state.", "A real form can lie above another if it is made at high pressure or temperature. DFT can also misrank two forms, as r²SCAN puts rutile above anatase, and hcp Co above bcc."], "caution": "The crystal's structure or ground state is in some doubt; see the notes after the results.", "values": {"formation_energy_with_its_atom_put_in_its_element_eV": null, "element_as": null, "change_of_net_moment_muB": null}, "structure": {"cell": {"a": 5.108}, "sites": [["Ba", "1a", 0, 0, 0], ["Bi", "3c", 0, 0.5, 0.5]], "relaxed_in": "r²SCAN+rVV10", "starting_structure": "a calculated one from the Materials Project"}, "ground_state": {"method": "r²SCAN+rVV10", "program": "dft", "energy_above_hull_meV_per_atom": 47, "magnetic_order": "none"}, "notes_on_the_results": {"notes": ["Its energy isn't settled. Of the 29 atoms over 6.3 Å away, it moves 1 by more than the 0.5 Å that is allowed. The largest such move is Bi's 0.58 Å, so the supercell may be too small for it, or the crystal unstable. In a supercell of 48 atoms that repeats every 12.5 Å, the calculation gave 0.43 eV for the vacancy, against rhombohedral Bi (space group R-3m). A lone vacancy's energy in this crystal may be very different, so nothing here counts as a value. A learned potential (PET-OMat) gave DFT its first guess.", "The remaining notes are on the crystal's structure and ground state.", "Another structure of this formula, one built by analogy with a form of BaSb₃, in space group C2/m, lies 27 meV per atom below the crystal."]}, "run_times": {"this_property": ["The learned potential PET-OMat, relaxations of a supercell with a vacancy (47 atoms, 1 defect position): 33 s on 16 vCPUs (AMD EPYC).", "r²SCAN+rVV10 relaxation in a fixed cell, 4 runs (12 k-points): from 1.9 min (47 atoms, 7 steps) to 3.2 min (47 atoms, 12 steps) on 16 vCPUs (Intel Xeon), summing to 9.1 min.", "r²SCAN+rVV10 single point, 2 runs (4 atoms): 11 s (144 k-points) and 44 s (1,152 k-points) on 4 vCPUs (Intel Xeon).", "r²SCAN+rVV10 single point, 4 runs: from 39 s (47 atoms, 12 k-points) to 5.8 min (47 atoms, 96 k-points) on 16 vCPUs, summing to 12 min.", "Together these used 5.9 vCPU-hours.", "Its runs, timed or not, include those on the perfect crystal, but not any shared ones behind its element's energy."]}}